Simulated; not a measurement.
{"material": "amorphous Sc₀.₆Zr₀.₄O₁.₄₆N₀.₁₆ on GaN", "family": "amorphous insulators on GaN and silicon carbide", "design": {"channel": "GaN", "host": "Sc", "guest": "Zr", "share": 0.4, "nitrogen": 0.1}, "what": "one periodic stack of amorphous Sc₀.₆Zr₀.₄O₁.₄₆N₀.₁₆ and GaN(0001), with two interfaces", "formula": "Ga120Sc26Zr17H18N128O70", "method": "Quenched from the melt with the learned potential PET-MAD, and partly relaxed in r²SCAN with the channel's inner planes held. The barriers use this stack's line-up, HSE06 edges for the channel, and dielectric-dependent PBE0 edges for the vibrating glass. The channel is two mirrored halves, whose backs are capped with hydrogen and face each other across a gap.", "check_against_measurements": {"summary": "Barriers for holes were compared with 18 photoemission values from three groups, mostly of simple oxides on GaN. A change of insulator within one group's values was 0.63 eV off, against 1.03 eV for predicting no change, but among the metal oxides alone it was hardly better than predicting no change. Barriers for electrons failed the same check (1.6 eV off, no better than no change), and oxynitrides, the interface's own dipole and the other properties are unchecked.", "properties": {"barrier for holes": {"bar": "missed, with an error in a change of 0.63 eV, where 0.5 was allowed and predicting no change gives 1.03", "least_change_taken_as_resolved": "0.65 eV"}}, "failed": {"barrier for electrons": "an error in a change of 1.63 eV, against a bar of 0.50 and 1.60 for predicting no change"}}, "known_limit": "Against 12 measured cases on GaN and SiC, ten of this method's conduction edges were within about 0.8 eV, as often high as low. MgO's was about 3 eV too low, and that of an oxide of Al and Ti 1.5 eV too high. So a change in the barrier for electrons between insulators was no better than predicting none.", "caveats": ["By our own rule, a cell is partly crystallised if its cations' strongest Bragg peak is over half a perfect crystal's. Glassy ones have 0.15 to 0.4 of it, and some lie between.", "The hybrid's gaps of these glasses can miss those of real films by about 2 eV either way. Silica's is 9.9 eV against a measured 8.9 (Afanas'ev and Stesmans, 2000), and MgO's barriers on GaN are 2.3 eV for holes and 0.1 for electrons, against a measured 1.2 and 2.8 (Supardan and colleagues, 2019)."], "quench_ps": 13.8, "partly_crystallised": false, "strongest_bragg_peak_of_the_cations": 0.448, "barriers_ev": {"electrons": 1.424, "holes": 0.179}, "r2scan_gap_at_one_k_point_ev": 1.656, "largest_force_left_ev_angstrom": 0.038, "structure_from_learned_potential": {"lattice_angstrom": [[9.567, 5.524, 0.0], [-9.567, 5.524, 0.0], [0.0, 0.0, 46.837]], "sites_fractional": [["Ga", 0.9986, 0.5, 0.5974], ["Ga", 0.1684, 0.8407, 0.5972], ["Ga", 0.0033, 0.0044, 0.5989], ["Ga", 0.1678, 0.3399, 0.5996], ["Ga", 0.3404, 0.6695, 0.5973], ["Ga", 0.3334, 0.1741, 0.599], ["Ga", 0.5009, 0.5064, 0.599], ["Ga", 0.6729, 0.8407, 0.6018], ["Ga", 0.5023, 0.0049, 0.5912], ["Ga", 0.6687, 0.3405, 0.5986], ["Ga", 0.8352, 0.6722, 0.5993], ["Ga", 0.8338, 0.1698, 0.601], ["N", 0.1708, 0.6717, 0.5859], ["N", 0.336, 0.0074, 0.5848], ["N", 0.1671, 0.1701, 0.5848], ["N", 0.3359, 0.5038, 0.5842], ["N", 0.507, 0.8395, 0.5853], ["N", 0.5011, 0.3384, 0.5857], ["N", 0.6676, 0.6737, 0.5859], ["N", 0.8351, 0.0037, 0.5862], ["N", 0.6688, 0.1728, 0.5851], ["N", 0.8348, 0.5063, 0.5846], ["N", 0.0012, 0.8372, 0.585], ["N", 0.998, 0.3339, 0.5847], ["Ga", 0.1669, 0.6667, 0.5436], ["Ga", 0.3321, 0.0013, 0.5424], ["Ga", 0.1662, 0.1672, 0.5436], ["Ga", 0.3333, 0.4992, 0.5432], ["Ga", 0.5017, 0.8324, 0.5428], ["Ga", 0.5001, 0.3342, 0.5438], ["Ga", 0.6667, 0.6677, 0.5441], ["Ga", 0.8334, 0.0003, 0.5443], ["Ga", 0.6697, 0.1697, 0.5428], ["Ga", 0.8338, 0.5014, 0.5433], ["Ga", 0.9992, 0.8337, 0.5433], ["Ga", 0.0001, 0.3329, 0.5436], ["N", 0.0, 0.5, 0.5299], ["N", 0.1667, 0.8333, 0.5299], ["N", 0.0, 0.0, 0.5299], ["N", 0.1667, 0.3333, 0.5299], ["N", 0.3333, 0.6667, 0.5299], ["N", 0.3333, 0.1667, 0.5299], ["N", 0.5, 0.5, 0.5299], ["N", 0.6667, 0.8333, 0.5299], ["N", 0.5, 0.0, 0.5299], ["N", 0.6667, 0.3333, 0.5299], ["N", 0.8333, 0.6667, 0.5299], ["N", 0.8333, 0.1667, 0.5299], ["Ga", 0.0, 0.5, 0.4881], ["Ga", 0.1667, 0.8333, 0.4881], ["Ga", 0.0, 0.0, 0.4881], ["Ga", 0.1667, 0.3333, 0.4881], ["Ga", 0.3333, 0.6667, 0.4881], ["Ga", 0.3333, 0.1667, 0.4881], ["Ga", 0.5, 0.5, 0.4881], ["Ga", 0.6667, 0.8333, 0.4881], ["Ga", 0.5, 0.0, 0.4881], ["Ga", 0.6667, 0.3333, 0.4881], ["Ga", 0.8333, 0.6667, 0.4881], ["Ga", 0.8333, 0.1667, 0.4881], ["N", 0.1667, 0.6667, 0.4745], ["N", 0.3333, 1.0, 0.4745], ["N", 0.1667, 0.1667, 0.4745], ["N", 0.3333, 0.5, 0.4745], ["N", 0.5, 0.8333, 0.4745], ["N", 0.5, 0.3333, 0.4745], ["N", 0.6667, 0.6667, 0.4745], ["N", 0.8333, 1.0, 0.4745], ["N", 0.6667, 0.1667, 0.4745], ["N", 0.8333, 0.5, 0.4745], ["N", 0.0, 0.8333, 0.4745], ["N", 1.0, 0.3333, 0.4745], ["Ga", 0.1667, 0.6667, 0.4327], ["Ga", 0.3333, 1.0, 0.4327], ["Ga", 0.1667, 0.1667, 0.4327], ["Ga", 0.3333, 0.5, 0.4327], ["Ga", 0.5, 0.8333, 0.4327], ["Ga", 0.5, 0.3333, 0.4327], ["Ga", 0.6667, 0.6667, 0.4327], ["Ga", 0.8333, 1.0, 0.4327], ["Ga", 0.6667, 0.1667, 0.4327], ["Ga", 0.8333, 0.5, 0.4327], ["Ga", 0.0, 0.8333, 0.4327], ["Ga", 1.0, 0.3333, 0.4327], ["N", 0.0, 0.5, 0.419], ["N", 0.1667, 0.8333, 0.419], ["N", 0.0, 0.0, 0.419], ["N", 0.1667, 0.3333, 0.419], ["N", 0.3333, 0.6667, 0.419], ["N", 0.3333, 0.1667, 0.419], ["N", 0.5, 0.5, 0.419], ["N", 0.6667, 0.8333, 0.419], ["N", 0.5, 0.0, 0.419], ["N", 0.6667, 0.3333, 0.419], ["N", 0.8333, 0.6667, 0.419], ["N", 0.8333, 0.1667, 0.419], ["Ga", 0.0, 0.5, 0.3772], ["Ga", 0.1667, 0.8333, 0.3772], ["Ga", 0.0, 0.0, 0.3772], ["Ga", 0.1667, 0.3333, 0.3772], ["Ga", 0.3333, 0.6667, 0.3772], ["Ga", 0.3333, 0.1667, 0.3772], ["Ga", 0.5, 0.5, 0.3772], ["Ga", 0.6667, 0.8333, 0.3772], ["Ga", 0.5, 0.0, 0.3772], ["Ga", 0.6667, 0.3333, 0.3772], ["Ga", 0.8333, 0.6667, 0.3772], ["Ga", 0.8333, 0.1667, 0.3772], ["N", 0.1667, 0.6667, 0.3636], ["N", 0.3333, 1.0, 0.3636], ["N", 0.1667, 0.1667, 0.3636], ["N", 0.3333, 0.5, 0.3636], ["N", 0.5, 0.8333, 0.3636], ["N", 0.5, 0.3333, 0.3636], ["N", 0.6667, 0.6667, 0.3636], ["N", 0.8333, 1.0, 0.3636], ["N", 0.6667, 0.1667, 0.3636], ["N", 0.8333, 0.5, 0.3636], ["N", 0.0, 0.8333, 0.3636], ["N", 1.0, 0.3333, 0.3636], ["H", 0.3333, 1.0, 0.3418], ["H", 0.1667, 0.1667, 0.3418], ["H", 0.3333, 0.5, 0.3418], ["H", 0.5, 0.8333, 0.3418], ["H", 0.6667, 0.6667, 0.3418], ["H", 0.6667, 0.1667, 0.3418], ["H", 0.8333, 0.5, 0.3418], ["H", 0.0, 0.8333, 0.3418], ["H", 1.0, 0.3333, 0.3418], ["Ga", 0.0006, 0.4977, 0.0074], ["Ga", 0.1671, 0.8325, 0.9986], ["Ga", 0.0033, 0.9981, 0.9993], ["Ga", 0.1676, 0.3303, 0.9979], ["Ga", 0.3314, 0.6577, 0.9965], ["Ga", 0.3362, 0.1657, 0.9999], ["Ga", 0.5019, 0.4973, 0.0006], ["Ga", 0.6693, 0.8308, 0.0003], ["Ga", 0.5007, 0.9955, 0.9997], ["Ga", 0.6653, 0.3276, 0.0006], ["Ga", 0.837, 0.6686, 0.9997], ["Ga", 0.8336, 0.1641, 0.0005], ["N", 0.1691, 0.6656, 0.013], ["N", 0.3348, 0.9972, 0.0132], ["N", 0.1684, 0.1654, 0.013], ["N", 0.3332, 0.4963, 0.0131], ["N", 0.4982, 0.8268, 0.0125], ["N", 0.5008, 0.3311, 0.0142], ["N", 0.6694, 0.6654, 0.0141], ["N", 0.8364, 0.9977, 0.0135], ["N", 0.6654, 0.1621, 0.0141], ["N", 0.8327, 0.4979, 0.0136], ["N", 0.0032, 0.8318, 0.0138], ["N", 0.0006, 0.3305, 0.014], ["Ga", 0.1697, 0.669, 0.0556], ["Ga", 0.3338, 0.9999, 0.055], ["Ga", 0.167, 0.1666, 0.0548], ["Ga", 0.3332, 0.4997, 0.0547], ["Ga", 0.4997, 0.8322, 0.0547], ["Ga", 0.4995, 0.3329, 0.0556], ["Ga", 0.6669, 0.6667, 0.0555], ["Ga", 0.834, 0.9992, 0.0553], ["Ga", 0.6661, 0.1657, 0.0555], ["Ga", 0.8315, 0.5, 0.0561], ["Ga", 0.0007, 0.8335, 0.0552], ["Ga", 0.0005, 0.3311, 0.0561], ["N", 0.0, 0.5, 0.0691], ["N", 0.1667, 0.8333, 0.0691], ["N", 0.0, 0.0, 0.0691], ["N", 0.1667, 0.3333, 0.0691], ["N", 0.3333, 0.6667, 0.0691], ["N", 0.3333, 0.1667, 0.0691], ["N", 0.5, 0.5, 0.0691], ["N", 0.6667, 0.8333, 0.0691], ["N", 0.5, 0.0, 0.0691], ["N", 0.6667, 0.3333, 0.0691], ["N", 0.8333, 0.6667, 0.0691], ["N", 0.8333, 0.1667, 0.0691], ["Ga", 0.0, 0.5, 0.1109], ["Ga", 0.1667, 0.8333, 0.1109], ["Ga", 0.0, 0.0, 0.1109], ["Ga", 0.1667, 0.3333, 0.1109], ["Ga", 0.3333, 0.6667, 0.1109], ["Ga", 0.3333, 0.1667, 0.1109], ["Ga", 0.5, 0.5, 0.1109], ["Ga", 0.6667, 0.8333, 0.1109], ["Ga", 0.5, 0.0, 0.1109], ["Ga", 0.6667, 0.3333, 0.1109], ["Ga", 0.8333, 0.6667, 0.1109], ["Ga", 0.8333, 0.1667, 0.1109], ["N", 0.1667, 0.6667, 0.1246], ["N", 0.3333, 1.0, 0.1246], ["N", 0.1667, 0.1667, 0.1246], ["N", 0.3333, 0.5, 0.1246], ["N", 0.5, 0.8333, 0.1246], ["N", 0.5, 0.3333, 0.1246], ["N", 0.6667, 0.6667, 0.1246], ["N", 0.8333, 1.0, 0.1246], ["N", 0.6667, 0.1667, 0.1246], ["N", 0.8333, 0.5, 0.1246], ["N", 0.0, 0.8333, 0.1246], ["N", 1.0, 0.3333, 0.1246], ["Ga", 0.1667, 0.6667, 0.1664], ["Ga", 0.3333, 1.0, 0.1664], ["Ga", 0.1667, 0.1667, 0.1664], ["Ga", 0.3333, 0.5, 0.1664], ["Ga", 0.5, 0.8333, 0.1664], ["Ga", 0.5, 0.3333, 0.1664], ["Ga", 0.6667, 0.6667, 0.1664], ["Ga", 0.8333, 1.0, 0.1664], ["Ga", 0.6667, 0.1667, 0.1664], ["Ga", 0.8333, 0.5, 0.1664], ["Ga", 0.0, 0.8333, 0.1664], ["Ga", 1.0, 0.3333, 0.1664], ["N", 0.0, 0.5, 0.18], ["N", 0.1667, 0.8333, 0.18], ["N", 0.0, 0.0, 0.18], ["N", 0.1667, 0.3333, 0.18], ["N", 0.3333, 0.6667, 0.18], ["N", 0.3333, 0.1667, 0.18], ["N", 0.5, 0.5, 0.18], ["N", 0.6667, 0.8333, 0.18], ["N", 0.5, 0.0, 0.18], ["N", 0.6667, 0.3333, 0.18], ["N", 0.8333, 0.6667, 0.18], ["N", 0.8333, 0.1667, 0.18], ["Ga", 0.0, 0.5, 0.2218], ["Ga", 0.1667, 0.8333, 0.2218], ["Ga", 0.0, 0.0, 0.2218], ["Ga", 0.1667, 0.3333, 0.2218], ["Ga", 0.3333, 0.6667, 0.2218], ["Ga", 0.3333, 0.1667, 0.2218], ["Ga", 0.5, 0.5, 0.2218], ["Ga", 0.6667, 0.8333, 0.2218], ["Ga", 0.5, 0.0, 0.2218], ["Ga", 0.6667, 0.3333, 0.2218], ["Ga", 0.8333, 0.6667, 0.2218], ["Ga", 0.8333, 0.1667, 0.2218], ["N", 0.1667, 0.6667, 0.2355], ["N", 0.3333, 1.0, 0.2355], ["N", 0.1667, 0.1667, 0.2355], ["N", 0.3333, 0.5, 0.2355], ["N", 0.5, 0.8333, 0.2355], ["N", 0.5, 0.3333, 0.2355], ["N", 0.6667, 0.6667, 0.2355], ["N", 0.8333, 1.0, 0.2355], ["N", 0.6667, 0.1667, 0.2355], ["N", 0.8333, 0.5, 0.2355], ["N", 0.0, 0.8333, 0.2355], ["N", 1.0, 0.3333, 0.2355], ["H", 0.3333, 1.0, 0.2572], ["H", 0.1667, 0.1667, 0.2572], ["H", 0.3333, 0.5, 0.2572], ["H", 0.5, 0.8333, 0.2572], ["H", 0.6667, 0.6667, 0.2572], ["H", 0.6667, 0.1667, 0.2572], ["H", 0.8333, 0.5, 0.2572], ["H", 0.0, 0.8333, 0.2572], ["H", 1.0, 0.3333, 0.2572], ["Zr", 0.1674, 0.3961, 0.8173], ["Sc", 0.8575, 0.8279, 0.9334], ["O", 0.345, 0.0225, 0.6897], ["O", 0.7684, 0.9536, 0.7945], ["N", 0.1763, 0.3413, 0.6387], ["O", 0.0211, 0.501, 0.7332], ["Zr", 0.9972, 0.664, 0.7077], ["O", 0.6745, 0.8309, 0.9597], ["O", 0.1397, 0.2142, 0.849], ["O", 0.4969, 0.4145, 0.857], ["O", 0.2778, 0.0626, 0.8481], ["N", 0.856, 0.5231, 0.8516], ["Zr", 0.7, 0.0094, 0.9357], ["Sc", 0.6906, 0.502, 0.9387], ["Zr", 0.2796, 0.9136, 0.8719], ["N", 0.3299, 0.0057, 0.9121], ["O", 0.0143, 0.9801, 0.9602], ["O", 0.557, 0.7069, 0.8428], ["Sc", 0.6405, 0.0646, 0.8683], ["Sc", 0.8381, 0.8333, 0.6664], ["O", 0.0447, 0.4356, 0.8992], ["Sc", 0.835, 0.311, 0.7249], ["O", 0.3186, 0.1363, 0.7875], ["Zr", 0.9981, 0.5747, 0.8858], ["O", 0.6954, 0.188, 0.7902], ["O", 0.2323, 0.7192, 0.898], ["Sc", 0.0092, 0.1844, 0.6574], ["Sc", 0.5314, 0.5226, 0.8221], ["Sc", 0.1802, 0.677, 0.649], ["N", 0.8198, 0.1666, 0.641], ["Zr", 0.2081, 0.9678, 0.7612], ["O", 0.3572, 0.6888, 0.6367], ["Sc", 0.1636, 0.4731, 0.7075], ["O", 0.0135, 0.8376, 0.6867], ["O", 0.2811, 0.5006, 0.8519], ["O", 0.0995, 0.8762, 0.7963], ["O", 0.8811, 0.1767, 0.744], ["O", 0.6425, 0.1212, 0.9097], ["O", 0.6222, 0.397, 0.7994], ["Zr", 0.5489, 0.2217, 0.7744], ["O", 0.1783, 0.3405, 0.734], ["N", 0.6845, 0.3526, 0.7435], ["O", 0.4436, 0.8937, 0.8594], ["O", 0.32, 0.1677, 0.6385], ["Sc", 0.5176, 0.2229, 0.7111], ["O", 0.1797, 0.5463, 0.7919], ["O", 0.8627, 0.0157, 0.6883], ["O", 0.3622, 0.5194, 0.905], ["O", 0.8164, 0.1516, 0.9623], ["O", 0.1604, 0.1662, 0.684], ["Sc", 0.3294, 0.3435, 0.6608], ["Sc", 0.0231, 0.147, 0.7205], ["O", 0.9487, 0.3105, 0.8172], ["Sc", 0.8682, 0.1509, 0.7866], ["O", 0.821, 0.6834, 0.6383], ["O", 0.1733, 0.1898, 0.9042], ["Sc", 0.2667, 0.2799, 0.7649], ["Sc", 0.1807, 0.4558, 0.9299], ["Zr", 0.5114, 0.6513, 0.935], ["O", 0.0905, 0.1953, 0.7931], ["O", 0.0205, 0.9058, 0.9043], ["Zr", 0.1469, 0.0688, 0.8214], ["Zr", 0.3573, 0.8714, 0.7101], ["O", 0.0037, 0.5085, 0.6369], ["Sc", 0.3083, 0.3501, 0.8761], ["O", 0.3448, 0.1576, 0.9602], ["Sc", 0.6989, 0.0266, 0.6731], ["N", 0.1948, 0.6896, 0.6919], ["Sc", 0.6777, 0.5123, 0.6609], ["Sc", 0.4083, 0.6946, 0.8726], ["O", 0.5248, 0.5118, 0.9615], ["Sc", 0.9459, 0.7055, 0.8272], ["Zr", 0.5109, 0.171, 0.9336], ["O", 0.6873, 0.1935, 0.6932], ["O", 0.1834, 0.8361, 0.9594], ["Zr", 0.1812, 0.0075, 0.6643], ["O", 0.9262, 0.6832, 0.7452], ["O", 0.661, 0.6642, 0.6858], ["O", 0.3641, 0.519, 0.6917], ["O", 0.7487, 0.6744, 0.8102], ["O", 0.5125, 0.8168, 0.9116], ["O", 0.8399, 0.6696, 0.9607], ["O", 0.5032, 0.5136, 0.639], ["Sc", 0.0813, 0.6151, 0.77], ["O", 0.5395, 0.3353, 0.9113], ["O", 0.6715, 0.8492, 0.6426], ["Zr", 0.7517, 0.8574, 0.8292], ["O", 0.4243, 0.3055, 0.7391], ["O", 0.5154, 0.3688, 0.6862], ["O", 0.3518, 0.4177, 0.7986], ["O", 0.8419, 0.5033, 0.6874], ["O", 0.0051, 0.9968, 0.6393], ["O", 0.7899, 0.0147, 0.8572], ["Zr", 0.7947, 0.3596, 0.8225], ["Zr", 0.7479, 0.5554, 0.768], ["N", 0.3216, 0.6456, 0.9558], ["O", 0.9605, 0.9157, 0.8412], ["O", 0.1835, 0.8542, 0.6368], ["O", 0.6904, 0.3628, 0.6375], ["O", 0.654, 0.3238, 0.9616], ["O", 0.1212, 0.0638, 0.7429], ["O", 0.2101, 0.7941, 0.7444], ["O", 0.8404, 0.9908, 0.9125], ["O", 0.825, 0.5104, 0.9081], ["O", 0.9155, 0.5591, 0.7949], ["Sc", 0.5002, 0.6849, 0.6649], ["O", 0.9881, 0.3178, 0.6902], ["Zr", 0.1786, 0.0495, 0.9315], ["Sc", 0.983, 0.0477, 0.8806], ["Sc", 0.8412, 0.348, 0.6594], ["O", 0.4298, 0.0517, 0.7434], ["O", 0.5122, 0.8574, 0.6907], ["O", 0.6804, 0.663, 0.9156], ["Zr", 0.3251, 0.8203, 0.9356], ["Sc", 0.663, 0.399, 0.8756], ["O", 0.0997, 0.7547, 0.8563], ["Sc", 0.5083, 0.4981, 0.7175], ["N", 0.6577, 0.238, 0.8524], ["O", 0.6151, 0.5993, 0.7509], ["O", 0.5035, 0.9889, 0.9588], ["O", 0.1473, 0.3272, 0.9598]]}, "structure_after_r2scan": {"lattice_angstrom": [[9.567, 5.524, 0.0], [-9.567, 5.524, 0.0], [0.0, 0.0, 46.837]], "sites_fractional": [["Ga", 0.9971, 0.4979, 0.5978], ["Ga", 0.167, 0.8383, 0.5977], ["Ga", 0.0018, 0.0019, 0.5994], ["Ga", 0.1664, 0.3372, 0.6001], ["Ga", 0.3389, 0.6677, 0.5978], ["Ga", 0.332, 0.1718, 0.5996], ["Ga", 0.4996, 0.5042, 0.5996], ["Ga", 0.6715, 0.8386, 0.6023], ["Ga", 0.5013, 0.0036, 0.5917], ["Ga", 0.6678, 0.3387, 0.5991], ["Ga", 0.8332, 0.67, 0.5997], ["Ga", 0.8325, 0.1678, 0.6015], ["N", 0.1694, 0.6698, 0.586], ["N", 0.3346, 0.0052, 0.585], ["N", 0.166, 0.1675, 0.585], ["N", 0.3349, 0.5021, 0.5845], ["N", 0.5057, 0.8379, 0.5856], ["N", 0.4999, 0.3365, 0.586], ["N", 0.6662, 0.6718, 0.5861], ["N", 0.8339, 0.0015, 0.5864], ["N", 0.6679, 0.1715, 0.5852], ["N", 0.8338, 0.5048, 0.5849], ["N", 0.9999, 0.8351, 0.5852], ["N", 0.9971, 0.3325, 0.5849], ["Ga", 0.1667, 0.6665, 0.5438], ["Ga", 0.332, 0.0012, 0.5428], ["Ga", 0.166, 0.1669, 0.5439], ["Ga", 0.3332, 0.499, 0.5435], ["Ga", 0.5016, 0.8322, 0.5431], ["Ga", 0.4998, 0.334, 0.5441], ["Ga", 0.6665, 0.6675, 0.5444], ["Ga", 0.8334, 0.0001, 0.5446], ["Ga", 0.6697, 0.1697, 0.5431], ["Ga", 0.8336, 0.5013, 0.5436], ["Ga", 0.9989, 0.8335, 0.5437], ["Ga", 1.0, 0.3327, 0.5439], ["N", 0.0, 0.5, 0.5299], ["N", 0.1667, 0.8333, 0.5299], ["N", 0.0, 0.0, 0.5299], ["N", 0.1667, 0.3333, 0.5299], ["N", 0.3333, 0.6667, 0.5299], ["N", 0.3333, 0.1667, 0.5299], ["N", 0.5, 0.5, 0.5299], ["N", 0.6667, 0.8333, 0.5299], ["N", 0.5, 0.0, 0.5299], ["N", 0.6667, 0.3333, 0.5299], ["N", 0.8333, 0.6667, 0.5299], ["N", 0.8333, 0.1667, 0.5299], ["Ga", 0.0, 0.5, 0.4881], ["Ga", 0.1667, 0.8333, 0.4881], ["Ga", 0.0, 0.0, 0.4881], ["Ga", 0.1667, 0.3333, 0.4881], ["Ga", 0.3333, 0.6667, 0.4881], ["Ga", 0.3333, 0.1667, 0.4881], ["Ga", 0.5, 0.5, 0.4881], ["Ga", 0.6667, 0.8333, 0.4881], ["Ga", 0.5, 0.0, 0.4881], ["Ga", 0.6667, 0.3333, 0.4881], ["Ga", 0.8333, 0.6667, 0.4881], ["Ga", 0.8333, 0.1667, 0.4881], ["N", 0.1667, 0.6667, 0.4745], ["N", 0.3333, 1.0, 0.4745], ["N", 0.1667, 0.1667, 0.4745], ["N", 0.3333, 0.5, 0.4745], ["N", 0.5, 0.8333, 0.4745], ["N", 0.5, 0.3333, 0.4745], ["N", 0.6667, 0.6667, 0.4745], ["N", 0.8333, 1.0, 0.4745], ["N", 0.6667, 0.1667, 0.4745], ["N", 0.8333, 0.5, 0.4745], ["N", 0.0, 0.8333, 0.4745], ["N", 1.0, 0.3333, 0.4745], ["Ga", 0.1667, 0.6667, 0.4327], ["Ga", 0.3333, 1.0, 0.4327], ["Ga", 0.1667, 0.1667, 0.4327], ["Ga", 0.3333, 0.5, 0.4327], ["Ga", 0.5, 0.8333, 0.4327], ["Ga", 0.5, 0.3333, 0.4327], ["Ga", 0.6667, 0.6667, 0.4327], ["Ga", 0.8333, 1.0, 0.4327], ["Ga", 0.6667, 0.1667, 0.4327], ["Ga", 0.8333, 0.5, 0.4327], ["Ga", 0.0, 0.8333, 0.4327], ["Ga", 1.0, 0.3333, 0.4327], ["N", 0.0, 0.5, 0.419], ["N", 0.1667, 0.8333, 0.419], ["N", 0.0, 0.0, 0.419], ["N", 0.1667, 0.3333, 0.419], ["N", 0.3333, 0.6667, 0.419], ["N", 0.3333, 0.1667, 0.419], ["N", 0.5, 0.5, 0.419], ["N", 0.6667, 0.8333, 0.419], ["N", 0.5, 0.0, 0.419], ["N", 0.6667, 0.3333, 0.419], ["N", 0.8333, 0.6667, 0.419], ["N", 0.8333, 0.1667, 0.419], ["Ga", 0.0, 0.5, 0.3772], ["Ga", 0.1667, 0.8333, 0.3772], ["Ga", 0.0, 0.0, 0.3772], ["Ga", 0.1667, 0.3333, 0.3772], ["Ga", 0.3333, 0.6667, 0.3772], ["Ga", 0.3333, 0.1667, 0.3772], ["Ga", 0.5, 0.5, 0.3772], ["Ga", 0.6667, 0.8333, 0.3772], ["Ga", 0.5, 0.0, 0.3772], ["Ga", 0.6667, 0.3333, 0.3772], ["Ga", 0.8333, 0.6667, 0.3772], ["Ga", 0.8333, 0.1667, 0.3772], ["N", 0.1667, 0.6667, 0.3636], ["N", 0.3333, 1.0, 0.3636], ["N", 0.1667, 0.1667, 0.3636], ["N", 0.3333, 0.5, 0.3636], ["N", 0.5, 0.8333, 0.3636], ["N", 0.5, 0.3333, 0.3636], ["N", 0.6667, 0.6667, 0.3636], ["N", 0.8333, 1.0, 0.3636], ["N", 0.6667, 0.1667, 0.3636], ["N", 0.8333, 0.5, 0.3636], ["N", 0.0, 0.8333, 0.3636], ["N", 1.0, 0.3333, 0.3636], ["H", 0.3333, 1.0, 0.3418], ["H", 0.1667, 0.1667, 0.3418], ["H", 0.3333, 0.5, 0.3418], ["H", 0.5, 0.8333, 0.3418], ["H", 0.6667, 0.6667, 0.3418], ["H", 0.6667, 0.1667, 0.3418], ["H", 0.8333, 0.5, 0.3418], ["H", 0.0, 0.8333, 0.3418], ["H", 1.0, 0.3333, 0.3418], ["Ga", 0.9992, 0.4976, 0.0072], ["Ga", 0.1655, 0.8321, 0.9989], ["Ga", 0.0017, 0.9975, 0.9993], ["Ga", 0.1662, 0.3303, 0.9982], ["Ga", 0.3298, 0.6577, 0.9967], ["Ga", 0.3342, 0.1652, 0.9997], ["Ga", 0.5, 0.4972, 0.0006], ["Ga", 0.6673, 0.8303, 0.0003], ["Ga", 0.4989, 0.9954, 0.9997], ["Ga", 0.6633, 0.327, 0.0006], ["Ga", 0.8348, 0.6682, 1.0], ["Ga", 0.8318, 0.1634, 0.0005], ["N", 0.1676, 0.6653, 0.0133], ["N", 0.3335, 0.9974, 0.0134], ["N", 0.167, 0.1648, 0.0131], ["N", 0.3318, 0.4962, 0.0134], ["N", 0.4972, 0.8274, 0.0127], ["N", 0.499, 0.3308, 0.0142], ["N", 0.6675, 0.6653, 0.0143], ["N", 0.835, 0.9971, 0.0135], ["N", 0.6639, 0.162, 0.0142], ["N", 0.8311, 0.4973, 0.0136], ["N", 0.0016, 0.8314, 0.014], ["N", 0.9988, 0.3301, 0.0141], ["Ga", 0.1694, 0.6689, 0.0555], ["Ga", 0.3337, 0.0001, 0.0549], ["Ga", 0.1669, 0.1665, 0.0547], ["Ga", 0.3331, 0.4998, 0.0547], ["Ga", 0.4995, 0.8323, 0.0546], ["Ga", 0.4991, 0.3329, 0.0554], ["Ga", 0.6666, 0.6667, 0.0554], ["Ga", 0.8338, 0.999, 0.0551], ["Ga", 0.6657, 0.1656, 0.0554], ["Ga", 0.8313, 0.4999, 0.056], ["Ga", 0.0006, 0.8335, 0.0552], ["Ga", 0.0002, 0.3311, 0.056], ["N", 0.0, 0.5, 0.0691], ["N", 0.1667, 0.8333, 0.0691], ["N", 0.0, 0.0, 0.0691], ["N", 0.1667, 0.3333, 0.0691], ["N", 0.3333, 0.6667, 0.0691], ["N", 0.3333, 0.1667, 0.0691], ["N", 0.5, 0.5, 0.0691], ["N", 0.6667, 0.8333, 0.0691], ["N", 0.5, 0.0, 0.0691], ["N", 0.6667, 0.3333, 0.0691], ["N", 0.8333, 0.6667, 0.0691], ["N", 0.8333, 0.1667, 0.0691], ["Ga", 0.0, 0.5, 0.1109], ["Ga", 0.1667, 0.8333, 0.1109], ["Ga", 0.0, 0.0, 0.1109], ["Ga", 0.1667, 0.3333, 0.1109], ["Ga", 0.3333, 0.6667, 0.1109], ["Ga", 0.3333, 0.1667, 0.1109], ["Ga", 0.5, 0.5, 0.1109], ["Ga", 0.6667, 0.8333, 0.1109], ["Ga", 0.5, 0.0, 0.1109], ["Ga", 0.6667, 0.3333, 0.1109], ["Ga", 0.8333, 0.6667, 0.1109], ["Ga", 0.8333, 0.1667, 0.1109], ["N", 0.1667, 0.6667, 0.1246], ["N", 0.3333, 1.0, 0.1246], ["N", 0.1667, 0.1667, 0.1246], ["N", 0.3333, 0.5, 0.1246], ["N", 0.5, 0.8333, 0.1246], ["N", 0.5, 0.3333, 0.1246], ["N", 0.6667, 0.6667, 0.1246], ["N", 0.8333, 1.0, 0.1246], ["N", 0.6667, 0.1667, 0.1246], ["N", 0.8333, 0.5, 0.1246], ["N", 0.0, 0.8333, 0.1246], ["N", 1.0, 0.3333, 0.1246], ["Ga", 0.1667, 0.6667, 0.1664], ["Ga", 0.3333, 1.0, 0.1664], ["Ga", 0.1667, 0.1667, 0.1664], ["Ga", 0.3333, 0.5, 0.1664], ["Ga", 0.5, 0.8333, 0.1664], ["Ga", 0.5, 0.3333, 0.1664], ["Ga", 0.6667, 0.6667, 0.1664], ["Ga", 0.8333, 1.0, 0.1664], ["Ga", 0.6667, 0.1667, 0.1664], ["Ga", 0.8333, 0.5, 0.1664], ["Ga", 0.0, 0.8333, 0.1664], ["Ga", 1.0, 0.3333, 0.1664], ["N", 0.0, 0.5, 0.18], ["N", 0.1667, 0.8333, 0.18], ["N", 0.0, 0.0, 0.18], ["N", 0.1667, 0.3333, 0.18], ["N", 0.3333, 0.6667, 0.18], ["N", 0.3333, 0.1667, 0.18], ["N", 0.5, 0.5, 0.18], ["N", 0.6667, 0.8333, 0.18], ["N", 0.5, 0.0, 0.18], ["N", 0.6667, 0.3333, 0.18], ["N", 0.8333, 0.6667, 0.18], ["N", 0.8333, 0.1667, 0.18], ["Ga", 0.0, 0.5, 0.2218], ["Ga", 0.1667, 0.8333, 0.2218], ["Ga", 0.0, 0.0, 0.2218], ["Ga", 0.1667, 0.3333, 0.2218], ["Ga", 0.3333, 0.6667, 0.2218], ["Ga", 0.3333, 0.1667, 0.2218], ["Ga", 0.5, 0.5, 0.2218], ["Ga", 0.6667, 0.8333, 0.2218], ["Ga", 0.5, 0.0, 0.2218], ["Ga", 0.6667, 0.3333, 0.2218], ["Ga", 0.8333, 0.6667, 0.2218], ["Ga", 0.8333, 0.1667, 0.2218], ["N", 0.1667, 0.6667, 0.2355], ["N", 0.3333, 1.0, 0.2355], ["N", 0.1667, 0.1667, 0.2355], ["N", 0.3333, 0.5, 0.2355], ["N", 0.5, 0.8333, 0.2355], ["N", 0.5, 0.3333, 0.2355], ["N", 0.6667, 0.6667, 0.2355], ["N", 0.8333, 1.0, 0.2355], ["N", 0.6667, 0.1667, 0.2355], ["N", 0.8333, 0.5, 0.2355], ["N", 0.0, 0.8333, 0.2355], ["N", 1.0, 0.3333, 0.2355], ["H", 0.3333, 1.0, 0.2572], ["H", 0.1667, 0.1667, 0.2572], ["H", 0.3333, 0.5, 0.2572], ["H", 0.5, 0.8333, 0.2572], ["H", 0.6667, 0.6667, 0.2572], ["H", 0.6667, 0.1667, 0.2572], ["H", 0.8333, 0.5, 0.2572], ["H", 0.0, 0.8333, 0.2572], ["H", 1.0, 0.3333, 0.2572], ["Zr", 0.1574, 0.3895, 0.8177], ["Sc", 0.8529, 0.8259, 0.9336], ["O", 0.34, 0.0159, 0.6901], ["O", 0.7543, 0.9476, 0.7953], ["N", 0.1731, 0.3358, 0.6391], ["O", 0.0159, 0.4963, 0.7337], ["Zr", 0.9936, 0.6601, 0.7087], ["O", 0.669, 0.8292, 0.96], ["O", 0.1315, 0.2095, 0.8492], ["O", 0.4885, 0.4116, 0.8572], ["O", 0.2666, 0.0565, 0.8486], ["N", 0.8462, 0.5166, 0.8518], ["Zr", 0.6947, 0.0073, 0.9358], ["Sc", 0.6848, 0.5003, 0.9388], ["Zr", 0.2691, 0.9077, 0.8721], ["N", 0.3249, 0.0038, 0.9123], ["O", 0.0108, 0.9789, 0.9603], ["O", 0.5483, 0.7005, 0.8435], ["Sc", 0.6303, 0.0595, 0.8684], ["Sc", 0.8341, 0.8287, 0.6669], ["O", 0.0356, 0.431, 0.9006], ["Sc", 0.83, 0.3064, 0.7259], ["O", 0.3104, 0.1308, 0.788], ["Zr", 0.9904, 0.5697, 0.886], ["O", 0.6887, 0.1846, 0.7898], ["O", 0.224, 0.7152, 0.8986], ["Sc", 0.0061, 0.1797, 0.658], ["Sc", 0.5235, 0.517, 0.8219], ["Sc", 0.1774, 0.6733, 0.6498], ["N", 0.8165, 0.1619, 0.6414], ["Zr", 0.2009, 0.9618, 0.7617], ["O", 0.3541, 0.6846, 0.6371], ["Sc", 0.1589, 0.4682, 0.7082], ["O", 0.0097, 0.833, 0.687], ["O", 0.2693, 0.4959, 0.8524], ["O", 0.0917, 0.8696, 0.7967], ["O", 0.8776, 0.1724, 0.7445], ["O", 0.6369, 0.1183, 0.9099], ["O", 0.6122, 0.3915, 0.7997], ["Zr", 0.5402, 0.2173, 0.7744], ["O", 0.1733, 0.3351, 0.7345], ["N", 0.6789, 0.3499, 0.7436], ["O", 0.4329, 0.8877, 0.8596], ["O", 0.3179, 0.163, 0.639], ["Sc", 0.512, 0.2162, 0.7112], ["O", 0.1702, 0.5415, 0.7928], ["O", 0.8591, 0.0111, 0.6887], ["O", 0.3562, 0.5177, 0.9052], ["O", 0.8097, 0.1486, 0.9626], ["O", 0.1572, 0.1619, 0.6843], ["Sc", 0.3266, 0.3386, 0.6615], ["Sc", 0.0169, 0.1407, 0.7211], ["O", 0.9391, 0.3032, 0.8179], ["Sc", 0.8596, 0.1447, 0.7871], ["O", 0.8173, 0.6791, 0.6385], ["O", 0.1667, 0.1896, 0.9045], ["Sc", 0.2597, 0.2738, 0.7655], ["Sc", 0.1756, 0.4534, 0.9302], ["Zr", 0.5055, 0.6497, 0.935], ["O", 0.0818, 0.1894, 0.7935], ["O", 0.0159, 0.9053, 0.9044], ["Zr", 0.1375, 0.063, 0.8215], ["Zr", 0.3546, 0.8669, 0.7111], ["O", 0.0016, 0.5045, 0.6372], ["Sc", 0.2998, 0.3476, 0.876], ["O", 0.3399, 0.1559, 0.9602], ["Sc", 0.6953, 0.0228, 0.6741], ["N", 0.1923, 0.684, 0.6927], ["Sc", 0.6747, 0.5078, 0.6615], ["Sc", 0.4006, 0.6898, 0.8725], ["O", 0.5188, 0.5114, 0.9617], ["Sc", 0.9364, 0.7004, 0.8275], ["Zr", 0.5065, 0.169, 0.9335], ["O", 0.6844, 0.1896, 0.6937], ["O", 0.1797, 0.8326, 0.96], ["Zr", 0.1776, 0.0021, 0.665], ["O", 0.9186, 0.677, 0.7457], ["O", 0.6578, 0.6596, 0.6863], ["O", 0.3605, 0.5132, 0.6921], ["O", 0.7405, 0.6695, 0.8106], ["O", 0.506, 0.8149, 0.9121], ["O", 0.8335, 0.6682, 0.9612], ["O", 0.5001, 0.5086, 0.6394], ["Sc", 0.0735, 0.6114, 0.7707], ["O", 0.5358, 0.3342, 0.9118], ["O", 0.6684, 0.8445, 0.6429], ["Zr", 0.7421, 0.8519, 0.8298], ["O", 0.4181, 0.2964, 0.7396], ["O", 0.5115, 0.3634, 0.6866], ["O", 0.3421, 0.4118, 0.799], ["O", 0.8397, 0.5009, 0.6876], ["O", 0.0015, 0.9927, 0.6396], ["O", 0.7797, 0.0084, 0.8578], ["Zr", 0.7855, 0.3533, 0.8225], ["Zr", 0.7407, 0.551, 0.7688], ["N", 0.3179, 0.6448, 0.9562], ["O", 0.9513, 0.9111, 0.8415], ["O", 0.1809, 0.8504, 0.6371], ["O", 0.6884, 0.359, 0.6378], ["O", 0.6494, 0.3227, 0.9618], ["O", 0.1127, 0.0578, 0.7439], ["O", 0.201, 0.788, 0.7445], ["O", 0.836, 0.9887, 0.9131], ["O", 0.8211, 0.5137, 0.9086], ["O", 0.906, 0.5525, 0.7954], ["Sc", 0.4961, 0.6813, 0.6658], ["O", 0.9849, 0.3134, 0.6905], ["Zr", 0.1739, 0.0497, 0.9313], ["Sc", 0.9757, 0.0447, 0.8808], ["Sc", 0.8394, 0.3452, 0.6602], ["O", 0.4241, 0.0443, 0.744], ["O", 0.5094, 0.8538, 0.6909], ["O", 0.6751, 0.6621, 0.916], ["Zr", 0.3195, 0.8179, 0.9356], ["Sc", 0.6552, 0.3964, 0.8755], ["O", 0.0887, 0.7483, 0.857], ["Sc", 0.5026, 0.4908, 0.7181], ["N", 0.6496, 0.2342, 0.8528], ["O", 0.604, 0.5908, 0.752], ["O", 0.4986, 0.9879, 0.9591], ["O", 0.144, 0.3262, 0.9603]]}, "definitions": "The barrier for holes is the channel's valence edge less the insulator's, and that for electrons is the insulator's conduction edge less the channel's. By our own rule, the glass's valence edge passes over one filled level for every 20 anions, which in oxides usually puts it 0.2 to 0.7 eV under the highest, and with nitrogen can put it further. Its conduction edge passes over up to as many empty levels that are spread over fewer than ten atoms.", "run_times": ["r²SCAN and HSE06 on the channel's crystal (4 atoms): 11 s on 16 vCPUs (Intel Xeon).", "melt, quench and vibrations of the glass with PET-MAD, 6 runs (105 atoms): 2,000 to 2,181 s each on 4 vCPUs (AMD EPYC).", "r²SCAN relaxation of the glass in the DFT code, 6 runs (105 atoms): 146 to 685 s each on 16 vCPUs (AMD EPYC, Intel Xeon).", "levels of the glass in the DFT code, once with HSE06 and twice with dielectric-dependent PBE0, 6 runs (105 atoms): 254 to 1,085 s each on 16 vCPUs (AMD EPYC, Intel Xeon).", "melt and quench of the insulator on the channel with PET-MAD, 10 runs (289 atoms): 941 to 1,762 s each on 16 vCPUs (AMD EPYC, Intel Xeon).", "r²SCAN relaxation of the stack in the DFT code, 10 runs (379 atoms): 388 to 1,444 s each on 16 vCPUs (AMD EPYC, Intel Xeon)."]}